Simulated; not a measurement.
{"formula": "CsK3In2Cl6", "space_group": "C2/m", "property": "electric field gradients and quadrupole couplings", "method": {"name": "r²SCAN+rVV10", "program": "dft", "known_error": "In our tests on 74 crystals, 83 quadrupole couplings of various elements lay typically 10% from the measured ones, and within 25% four times in five, though small ones can be far off."}, "notes": ["The gradients are for atoms at rest. Vzz is the tensor's principal value of largest size. A coupling is the size of eQVzz/h, for the isotope's tabulated quadrupole moment Q (Stone, IAEA, INDC(NDS)-0833, 2021). A site's number counts its element's sites in the structure's order.", "Spin–orbit coupling is left out, which can move the gradients at and beside In. In our tests it moved some heavy elements' by next to nothing, and Bi's in Bi₂Se₃ by over half.", "The remaining notes are on the crystal's structure and ground state.", "The gap of a halide in r²SCAN+rVV10 is typically 25 to 35% too narrow, by our tests."], "structure": {"cell": {"a": 20.01, "b": 4.461, "c": 9.13, "beta": 105.53}, "sites": [["Cs", "2a", 0, 0, 0], ["K", "2c", 0, 0, 0.5], ["K", "4i", 0.3324, 0, 0.1716], ["In", "4i", 0.3296, 0, 0.6727], ["Cl", "4i", 0.1748, 0, 0.5871], ["Cl", "4i", 0.1754, 0, 0.0784], ["Cl", "4i", 0.4909, 0, 0.2699]], "relaxed_in": "r²SCAN+rVV10", "starting_structure": "a calculated one from the Alexandria database"}, "values": {"sites": {"Cs": {"Vzz_1e21_V_per_m2": -5.34, "asymmetry": 0.3, "isotope": "133Cs", "quadrupole_coupling_size_MHz": 0.443, "highest_NQR_line_MHz": 0.094}, "K1": {"Vzz_1e21_V_per_m2": 2.33, "asymmetry": 0.42, "isotope": "39K", "quadrupole_coupling_size_MHz": 3.4, "highest_NQR_line_MHz": 1.75}, "K2": {"Vzz_1e21_V_per_m2": -1.11, "asymmetry": 0.12, "isotope": "39K", "quadrupole_coupling_size_MHz": 1.61, "highest_NQR_line_MHz": 0.809}, "In": {"Vzz_1e21_V_per_m2": -2.03, "asymmetry": 0.24, "isotope": "115In", "quadrupole_coupling_size_MHz": 37.8, "highest_NQR_line_MHz": 6.27}, "Cl1": {"Vzz_1e21_V_per_m2": 1.78, "asymmetry": 0.23, "Vzz_axis": "along a (towards a neighbouring In)", "isotope": "35Cl", "quadrupole_coupling_size_MHz": 3.51, "highest_NQR_line_MHz": 1.77}, "Cl2": {"Vzz_1e21_V_per_m2": -2.34, "asymmetry": 0.16, "Vzz_axis": "along its bonds to Cs and K", "isotope": "35Cl", "quadrupole_coupling_size_MHz": 4.62, "highest_NQR_line_MHz": 2.32}, "Cl3": {"Vzz_1e21_V_per_m2": 1.12, "asymmetry": 0.27, "Vzz_axis": "towards a neighbouring K", "isotope": "35Cl", "quadrupole_coupling_size_MHz": 2.22, "highest_NQR_line_MHz": 1.12}}}, "ground_state": {"method": "r²SCAN+rVV10", "program": "dft", "energy_above_hull_meV_per_atom": 78, "magnetic_order": "none"}, "notes_on_the_results": {"notes": ["By Löwdin's projections, Cl1's p orbital along the axis of Vzz holds 1.84 electrons, and the two across it 1.87 each on average; Cl2's p orbital along the axis of Vzz holds 1.89 electrons, and the two across it 1.86 each on average; Cl3's p orbital along the axis of Vzz holds 1.88 electrons, and the two across it 1.89 each on average. These counts move charge from anions to cations, so they compare only between sites with like neighbours, and to about 0.03 electron. In our tests an imbalance of under 0.2 electron followed the gradient poorly."]}, "run_times": {"this_property": ["r²SCAN+rVV10 single point with electric field gradients (12 atoms, 96 k-points): 13 s on 16 vCPUs (Intel Xeon).", "r²SCAN+rVV10 single point (12 atoms, 96 k-points): 21 s on 16 vCPUs (Intel Xeon).", "Together these used 9.1 vCPU-minutes."]}}